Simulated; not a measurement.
{"material": "amorphous Si₈₁Mg₁₉ oxynitride with 9% N", "nominal_atomic_percent": {"Mg": 6.95, "N": 5.71, "O": 57.69, "Si": 29.65}, "how_its_cells_were_made": "The learned potential PET-MAD-S 1.6 cooled 6 melts of about 101 atoms (starting temperature 3900 to 4300 K) at 85 to 95 K/ps, with its pressure corrected to DFT's, to 45% of their starting temperature, and then to 300 K in a few ps. VASP, in r²SCAN+rVV10 without spin, then relaxed each glass's atoms and volume at 0 K. Springs kept the hot anions from pairing. So fast a quench leaves more disorder than a real glass has, and the composition may really crystallise or unmix.", "cell": "Number 6 of 6. One cell's values scatter about the glass's.", "atoms_in_the_cell": {"Mg": 7, "N": 4, "O": 57, "Si": 28}, "structure": {"method": "A learned potential's quench, last relaxed in r²SCAN+rVV10 by our DFT code.", "cubic_cell_side_angstrom": 10.695, "positions_angstrom": {"Mg": [[2.5, 0.05, 7.24], [0.96, 2.9, 6.17], [8.65, 6.85, 9.71], [7.63, 4.21, 0.02], [5.28, 9.34, 9.44], [1.65, 8.71, 5.1], [6.3, 10.38, 1.93]], "N": [[0.54, 9.14, 9.59], [6.03, 9.75, 3.95], [3.18, 10.22, 5.18], [3.3, 9.03, 9.03]], "O": [[0.26, 9.1, 3.88], [9.99, 2.2, 6.66], [2.0, 2.14, 7.74], [1.05, 9.47, 6.92], [5.59, 5.84, 6.04], [1.33, 2.27, 1.78], [10.43, 6.62, 3.02], [2.84, 6.37, 9.94], [6.25, 4.44, 3.93], [5.92, 8.78, 0.59], [7.5, 8.3, 5.77], [10.37, 4.42, 1.41], [9.22, 4.95, 9.77], [0.44, 6.34, 0.03], [8.79, 4.71, 3.53], [7.06, 8.92, 8.34], [4.91, 2.19, 7.92], [5.69, 3.33, 10.36], [2.06, 0.1, 0.15], [3.55, 4.04, 8.95], [1.91, 2.03, 4.45], [7.33, 1.83, 6.99], [8.41, 8.42, 3.31], [8.85, 0.2, 8.18], [7.62, 6.49, 7.72], [6.26, 0.32, 8.93], [6.32, 7.06, 3.83], [7.58, 0.21, 0.09], [2.96, 0.51, 2.56], [0.6, 4.07, 3.75], [0.93, 7.0, 7.98], [5.19, 7.21, 9.44], [7.83, 4.49, 6.01], [1.71, 6.79, 5.45], [10.21, 1.67, 3.59], [10.02, 0.37, 0.53], [7.79, 2.4, 4.28], [4.05, 5.74, 3.76], [4.39, 3.92, 1.89], [3.51, 2.08, 0.35], [1.67, 4.6, 7.18], [9.46, 8.2, 7.62], [4.82, 6.45, 1.32], [2.37, 5.72, 1.74], [4.61, 1.38, 4.43], [8.72, 8.95, 10.03], [8.24, 0.51, 2.53], [5.44, 10.65, 6.55], [7.17, 6.28, 0.18], [6.19, 4.46, 8.21], [2.21, 8.28, 0.82], [5.7, 1.5, 1.67], [1.02, 3.87, 9.72], [10.15, 8.57, 1.4], [8.46, 2.65, 0.79], [8.74, 0.29, 5.36], [3.43, 6.66, 7.46]], "Si": [[0.81, 2.52, 3.27], [10.01, 8.22, 2.99], [5.05, 3.51, 8.85], [10.24, 5.05, 2.91], [8.73, 1.14, 3.97], [7.91, 8.05, 7.26], [2.11, 9.32, 10.23], [0.33, 8.52, 7.99], [7.7, 3.98, 4.45], [2.06, 3.58, 8.49], [7.8, 10.21, 9.26], [2.45, 1.23, 1.21], [6.8, 5.29, 6.97], [8.62, 1.11, 0.98], [4.96, 10.52, 4.98], [7.06, 8.45, 4.21], [4.9, 2.65, 1.01], [5.84, 7.18, 0.32], [3.63, 7.32, 8.91], [8.83, 1.15, 6.81], [1.93, 6.71, 0.53], [6.02, 1.09, 7.53], [1.92, 6.26, 6.9], [10.62, 4.79, 10.53], [5.52, 5.81, 4.41], [3.08, 0.88, 4.14], [10.07, 9.48, 0.1], [3.91, 5.42, 2.17]]}}, "density": {"method": "The volume that VASP's r²SCAN+rVV10 gave after the learned potential's quench.", "known_error": "It was 4% from the measured density (root mean square) in 45 oxide glasses and dense films.", "g_per_cm3": 2.61}, "thermal_conductivity": {"method": "Calculated by the harmonic theory of Allen and Feldman, in r²SCAN+rVV10 without spin, by our plane-wave PAW DFT code. That relaxed the cell's atoms again at its volume, to 0.003 eV/Å, and found its force constants by perturbation theory, at 500 eV and Γ. They were interpolated to 4×4×4 wavevectors, with the long-ranged forces of the Born charges. A mode's diffusivity sums its couplings to the others by the heat flux, and we gave that sum's delta function a Gaussian's standard deviation of 1.6 meV, which is four spacings of the lower half of the modes. The modes have Bose–Einstein statistics, and the structure is frozen at every temperature. Anharmonicity, the long free paths of sound waves, any electrons' heat and a film's interfaces are left out.", "known_error": "It usually reads low, and it failed its check on films. For about 55 bulk oxide glasses at room temperature, it gave a median 0.8 of the measured value, and 0.65 to 1.1 for eight in ten. About a quarter of those were measured as diffusivities, which we multiplied by our own heat capacities. For 19 oxide and nitride films the median was 0.8 too, but that range was 0.5 to 1.6, and it predicted the changes between one laboratory's films no better than assuming none. In–Zn and In–Ga–Zn oxides read 0.45 to 0.75, and no oxide of Hf or Zr could be checked. Other temperatures are nearly unchecked, and the cold values can be much lower still, as Si₃N₄'s was at 100 K.", "at_300_k_w_per_m_k": 0.973, "along_x_y_and_z_at_300_k_w_per_m_k": [0.956, 0.998, 0.963], "by_temperature_w_per_m_k": {"100 K": 0.458, "150 K": 0.657, "200 K": 0.796, "250 K": 0.897, "300 K": 0.973, "400 K": 1.08, "500 K": 1.14, "600 K": 1.18}}, "dielectric_response": {"method": "Perturbation theory in r²SCAN+rVV10 by our DFT code, on a shifted 2×2×2 mesh, with the ions' part from the harmonic modes at Γ. One soft mode can dominate that part in a cell.", "known_error": "These weren't themselves checked against measurements. In 356 oxide cells both constants were a median 2% above those of a method in VASP, whose static constant erred by about 25% against measured oxides. That one was 1.6 to 1.8 times too high for five of nine films with much La or Zr, and only 0.4 to 0.6 of the four highest measured constants, those of Nb₂O₅, SrTa₂O₆, LaLuO₃ and a bismuth borate.", "electronic_dielectric_constant": 2.5, "static_dielectric_constant": 6.36, "mean_born_charges_e": {"Mg": 2.06, "N": -1.97, "O": -1.69, "Si": 3.2}}, "run_times": ["r²SCAN+rVV10 relaxation, perturbation theory with a field and Allen–Feldman sums in our DFT code (96 atoms): 555 s on 16 vCPUs (AMD EPYC)."]}